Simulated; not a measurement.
{"formula": "NiPt", "space_group": "Pm", "property": "plasma frequency and Fermi velocity", "method": {"name": "r²SCAN", "program": "The DFT code and BoltzTraP2 26.3.1", "known_error": "In our tests on 28 metals, its plasma frequencies missed the measured ones by 13% in the median and were mostly too high, most of all in the magnets Fe and FeSn, at 1.7 and 2.6 times the measured."}, "notes": ["BoltzTraP2 interpolated the bands from 918 irreducible k-points. The sums over the Fermi surface are at 300 K, without spin–orbit coupling. The plasma frequency is Drude's, unscreened. All electrons are taken to have one mean free path λ, which isn't calculated. Correlations that make electrons heavier are left out.", "These are the figures of the magnetic order that is given, and can change much with that order.", "The remaining notes are on the crystal's structure and ground state.", "r²SCAN can give a metal moments that are too large, or that the real one lacks, and can choose the wrong order."], "caution": "The crystal's structure or ground state is in some doubt; see the notes after the results.", "structure": {"cell": {"a": 7.891, "b": 2.706, "c": 7.935, "beta": 109.61}, "sites": [["Ni", "1a", 0, 0, 0], ["Ni", "1a", 0.0003, 0, 0.3347], ["Ni", "1a", 0.4882, 0, 0.5057], ["Ni", "1a", 0.4991, 0, 0.8295], ["Ni", "1b", 0.257, 0.5, 0.5924], ["Ni", "1b", 0.757, 0.5, 0.4198], ["Pt", "1a", 0.5113, 0, 0.186], ["Pt", "1a", 0.9999, 0, 0.6535], ["Pt", "1b", 0.2418, 0.5, 0.2657], ["Pt", "1b", 0.255, 0.5, 0.916], ["Pt", "1b", 0.7331, 0.5, 0.7385], ["Pt", "1b", 0.7635, 0.5, 0.0888]], "relaxed_in": "r²SCAN", "starting_structure": "a calculated one from the Alexandria database"}, "values": {"plasma_frequency_eV": 5.09, "rms_fermi_velocity_1e5_m_per_s": 4.13, "resistivity_times_mean_free_path_1e-16_ohm_m2": 10.0, "lowest_plasma_frequency_eV": 4.14, "highest_plasma_frequency_eV": 6.26, "resistivity_times_mean_free_path_along_best_axis_1e-16_ohm_m2": 6.71, "resistivity_times_mean_free_path_along_worst_axis_1e-16_ohm_m2": 15.4, "spin_polarisation_of_current_percent": 44}, "ground_state": {"method": "r²SCAN", "program": "dft", "energy_above_hull_meV_per_atom": 37, "magnetic_order": "ferromagnetic"}, "notes_on_the_results": {"notes": ["The plasma frequency is 6.26 eV along b, 4.63 at 4° from c and 4.14 at 4° from the normal to the bc plane, with a root mean square of 5.09.", "The resistivity times λ is 6.71 × 10⁻¹⁶ Ω m² along b, 11.8 along c and 15.4 normal to the bc plane, with a harmonic mean of 10.0.", "The mean plasma frequency is 4.33 eV for the majority spin and 2.68 eV for the minority spin, which add in squares. In these sums the two spins have 0.17 and 0.60 states per eV and atom, with root-mean-square velocities of 7.40 and 2.47 × 10⁵ m/s. With one relaxation time, the current's spin polarisation is 44%, in favour of the majority spin.", "The remaining notes are on the crystal's structure and ground state.", "The crystal lies 37 meV per atom above another structure of this formula, one from the Materials Project in space group P4/mmm."]}, "run_times": {"this_property": ["r²SCAN single point with band energies, 8 runs (12 atoms, 648 k-points, spin-polarised): from 67 s (bands at 130 k-points) to 2.1 min (bands at 320 k-points) on 16 vCPUs (AMD EPYC), summing to 14 min.", "BoltzTraP2, band interpolation and Boltzmann transport, 3 runs (12 atoms, 33 bands): from 20 s (130 irreducible k-points) to 31 s (370 irreducible k-points) on 4 vCPUs (AMD EPYC), summing to 79 s.", "Together these used 3.9 vCPU-hours."]}}